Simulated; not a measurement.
{"formula": "BaMoRuP2", "space_group": "I-4m2", "property": "magnetic ground state among collinear orders", "method": {"name": "r²SCAN", "program": "dft", "known_error": "On metals with no moment on V to Ni or in an f shell in our tests, it told rightly whether a magnet has a net moment or is an antiferromagnet in 4 of 7, gave moments to 7 of 18 that have no magnetic order, and made weak magnets' moments several times too large. Its competing phases and elements may have used any of our builds. Put on one zero, their energies agreed within 0.13 meV per atom in nine of ten, but about one magnetic run in fifty ended in another state."}, "notes": ["The moments are spins alone, and a site's is that within a sphere whose radius is about 0.4 of its atom's shortest bond.", "r²SCAN can give a metal moments that are too large, or that the real one lacks, and can choose the wrong order."], "caution": "Some of these results are doubtful; see the notes after them.", "structure": {"cell": {"a": 4.044, "c": 12.646}, "sites": [["Ba", "2a", 0, 0, 0], ["Mo", "2c", 0, 0.5, 0.25], ["Ru", "2d", 0, 0.5, 0.75], ["P", "4e", 0, 0, 0.3489]], "relaxed_in": "r²SCAN", "starting_structure": "a calculated one from the Alexandria database"}, "values": {"magnetic_order": "antiferromagnetic", "kind_of_order_is_decided_in_this_method": false, "net_moment_μB_per_formula_unit": 0.0, "site_moments_μB": {"Mo": [0.54, -0.54], "Ru": [0.17, -0.17]}, "list_of_orders": [{"order": "the ground state's order (spins opposed in all of the Mo–Mo pairs at 6.94 Å)", "energy_meV_per_magnetic_atom": -1.8}, {"order": "parallel spins (0.3 μB on Mo)", "energy_meV_per_magnetic_atom": 0}, {"order": "no moments", "energy_meV_per_magnetic_atom": 14.1}]}, "ground_state": {"method": "r²SCAN", "program": "dft", "energy_above_hull_meV_per_atom": 91}, "notes_on_the_results": {"notes": ["By their coarse meshes of k-points, the list's energies can be several meV off.", "The magnetic order is undecided, since the lowest states are too close to rank with confidence. One of them has a net moment of 0.6 μB per formula unit, and the values are for another. Spins are parallel out to 5.72 Å, and opposed in all of the Mo–Mo pairs at 6.94 Å and in none at 8.09 Å. The spins form alternating (001) layers, 6.3 Å apart.", "This is the lowest state found from six collinear starts. The list's distances and energies, per Mo, are from rougher runs with fewer k-points, on the structure relaxed from parallel spins. With the full k-points, and relaxed only where that promised a gain, this state lies 3.9 meV per Mo below parallel spins. Relaxing this order promised next to no gain, so its structure is the one to which the parallel start relaxed."]}}